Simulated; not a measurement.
{"formula": "Fe(OH)Cl", "space_group": "P2_1/c", "property": "magnetic ground state among collinear orders", "method": {"name": "r²SCAN+U+rVV10 (U = 2.5 eV on Fe)", "program": "dft", "known_error": "On oxides and halides with a U in our tests, it told rightly whether a magnet has a net moment or is an antiferromagnet in 158 of 184, missed measured ordered moments by 0.3 μB on average, and gave an order to 10 of 11 that really have none. Its competing phases and elements may have used any of our builds. Put on one zero, their energies agreed within 0.13 meV per atom in nine of ten, but about one magnetic run in fifty ended in another state."}, "notes": ["The moments are spins alone, and a site's is that within a sphere whose radius is about 0.4 of its atom's shortest bond.", "In our tests on oxides, the gap in r²SCAN with a U missed measured ones by 0.5 eV on average, and was about as often too wide as too narrow."], "caution": "Some of these results are doubtful; see the notes after them.", "structure": {"cell": {"a": 5.971, "b": 6.638, "c": 5.911, "beta": 109.81}, "sites": [["Fe", "4e", 0.0116, 0.1302, 0.2343], ["O", "4e", 0.146, 0.6349, 0.654], ["H", "4e", 0.3192, 0.6388, 0.7119], ["Cl", "4e", 0.2877, 0.1029, 0.673]], "relaxed_in": "r²SCAN+U+rVV10 (U = 2.5 eV on Fe)", "starting_structure": "a guess, made by putting other elements into another crystal's structure, and relaxing or resizing it with learned potentials"}, "values": {"magnetic_order": "antiferromagnetic", "kind_of_order_is_decided_in_this_method": true, "net_moment_μB_per_formula_unit": 0.0, "site_moments_μB": {"Fe": [3.41, -3.41]}, "list_of_orders": [{"order": "the ground state's order (spins opposed in none of the Fe–Fe pairs at 3.23 Å, all at 3.34 Å, none at 5.85 Å, all at 5.88 Å, none at 5.90 Å and none at 5.92 Å)", "energy_meV_per_magnetic_atom": -2.6}, {"order": "spins opposed in none of the Fe–Fe pairs at 3.23 Å, all at 3.34 Å, none at 5.85 Å, none at 5.88 Å, none at 5.90 Å and all at 5.92 Å", "energy_meV_per_magnetic_atom": -2.3}, {"order": "spins opposed in none of the Fe–Fe pairs at 3.23 Å, half at 3.34 Å, none at 5.85 Å, none at 5.88 Å, all at 5.90 Å and half at 5.92 Å", "energy_meV_per_magnetic_atom": -1.1}, {"order": "spins opposed in all of the Fe–Fe pairs at 3.23 Å, half at 3.34 Å, all at 5.85 Å, none at 5.88 Å, none at 5.90 Å and all at 5.92 Å", "energy_meV_per_magnetic_atom": -0.9}, {"order": "parallel spins", "energy_meV_per_magnetic_atom": 0}]}, "ground_state": {"method": "r²SCAN+U+rVV10", "program": "dft", "energy_above_hull_meV_per_atom": 0}, "notes_on_the_results": {"notes": ["By their coarse meshes of k-points, the list's energies can be several meV off.", "Spins are parallel out to 3.23 Å, and opposed in all of the Fe–Fe pairs at 3.33 Å and in all at 3.36 Å. The spins form (120) layers 1.5 Å apart, two up and two down.", "This is the lowest state found from 14 collinear starts. The list's distances and energies, per Fe, are from rougher runs with fewer k-points, on the structure relaxed from parallel spins. With the two compared states relaxed and with the full k-points, this state lies 3.1 meV per Fe below parallel spins. The list leaves out further states, from −0.9 up.", "The electrons with a U may settle in several states, and this is the lowest that a search found in this cell."]}}